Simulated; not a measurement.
{"formula": "CaSnO3", "space_group": "R-3", "property": "lattice thermal conductivity", "of": {"temperature_K": 600}, "method": {"name": "the phonons' Boltzmann equation with three-phonon, four-phonon and isotope scattering, and wave-like tunnelling between branches, on forces from r²SCAN", "program": "The DFT code, phono3py 4.13 and FourPhonon 1.3, with our own scripts for the force constants", "known_error": "In our test of r²SCAN near 300 K on 44 crystals that are bonded in three dimensions, it lay typically 13% above single crystals' measured values and 50% above polycrystals', and one in ten was off by a factor of 2."}, "notes": ["The conductivity is a mean over directions, for the perfect lattice as it is at 0 K, whether or not that survives to this temperature.", "The force constants were fitted to the forces in 142 randomly displaced supercells, with Born charges found by perturbation theory with r²SCAN.", "The strongest bonds set the cubic forces' share, which says little of a loosely held atom.", "The carriers' medians are weighted by the heat that each mode carries, and that of the free path needn't be the product of the other two. These medians follow whichever modes still carry the heat, so more scattering can raise them.", "Branches are counted from the lowest at each wavevector.", "The phonons' mesh has 1,089 wavevectors, and a listed mode's share of the heat is that of all its equivalent wavevectors together. The modes nearest Γ also stand for the longer waves that the mesh misses, so their shares, and those of the lowest frequencies, depend on the mesh.", "Tunnelling between branches is in the conductivity, and is left out of the shares of the heat and of the medians.", "The grains' walls are taken to scatter every phonon. The values by axis within one grain have the bulk crystal's tunnelling.", "Wavevectors q are in the reciprocal axes of the conventional cell.", "The values leave out spin–orbit coupling.", "The remaining notes are on the crystal's structure and ground state.", "A real form can lie above another if it is made at high pressure or temperature. DFT can also misrank two forms, as r²SCAN puts rutile above anatase, and hcp Co above bcc.", "The gap in r²SCAN is typically 20 to 30% too narrow, by our tests."], "structure": {"cell": {"a": 5.502, "c": 15.3}, "sites": [["Ca", "6c", 0, 0, 0.1376], ["Sn", "6c", 0, 0, 0.3456], ["O", "18f", 0.0195, 0.3885, 0.924]], "relaxed_in": "r²SCAN", "starting_structure": "a measured one from the Crystallography Open Database"}, "values": {"conductivity_W_per_m_K": 5.9, "conductivity_by_axis_W_per_m_K": {"a": 6.6, "b": 6.6, "c": 4.6}, "isotopically_pure_conductivity_W_per_m_K": 5.9, "conductivity_in_100_nm_grains_W_per_m_K": 4.1, "conductivity_by_axis_within_one_100_nm_grain_W_per_m_K": {"a": 4.6, "b": 4.6, "c": 3.2}, "frequency_below_which_heat_is_carried_in_100_nm_grains_cm-1": {"50%": 87, "90%": 232}, "percent_of_heat_by_the_lowest_three_branches_in_100_nm_grains": 70, "lattice_thermal_diffusivity_mm2_per_s": 2.0, "isochoric_heat_capacity_MJ_per_m3_K": 2.89, "heat_carriers": {"median_free_path_nm": 31, "median_speed_km_per_s": 3.3, "median_lifetime_ps": 8.2, "percent_of_heat_capacity_that_carries_half_the_heat": 0.67}, "frequency_below_which_heat_is_carried_cm-1": {"50%": 68, "90%": 207}, "percent_of_heat_by_frequency_cm-1": {"0 to 50": 37, "50 to 100": 36, "100 to 150": 10, "150 to 200": 7, "200 to 250": 6, "250 to 300": 2, "over 300": 3}, "percent_of_heat_by_branch": {"1": 22, "2": 29, "3": 28, "4": 2, "5": 2, "6": 3, "7 to 30": 14}, "modes_that_carry_the_most_heat": [{"branch": 3, "at": "q = (1/11, 0, 0)", "equivalent_wavevectors": 6, "frequency_cm-1": 45, "speed_km_per_s": 6.9, "lifetime_ps": 40, "percent_of_heat": 10.0}, {"branch": 2, "at": "q = (1/11, 0, 0)", "equivalent_wavevectors": 6, "frequency_cm-1": 25, "speed_km_per_s": 3.9, "lifetime_ps": 47, "percent_of_heat": 3.6}, {"branch": 2, "at": "q = (1/11, 0, 1/3)", "equivalent_wavevectors": 6, "frequency_cm-1": 35, "speed_km_per_s": 3.5, "lifetime_ps": 49, "percent_of_heat": 3.1}, {"branch": 1, "at": "q = (0, 1/11, 1/3)", "equivalent_wavevectors": 6, "frequency_cm-1": 33, "speed_km_per_s": 3.7, "lifetime_ps": 37, "percent_of_heat": 2.6}, {"branch": 2, "at": "q = (0, 1/11, 1/3)", "equivalent_wavevectors": 6, "frequency_cm-1": 36, "speed_km_per_s": 3.6, "lifetime_ps": 35, "percent_of_heat": 2.4}, {"branch": 3, "at": "q = (1/11, 1/11, 0)", "equivalent_wavevectors": 6, "frequency_cm-1": 76, "speed_km_per_s": 6.6, "lifetime_ps": 12, "percent_of_heat": 2.2}, {"branch": 1, "at": "q = (1/11, 0, 0)", "equivalent_wavevectors": 6, "frequency_cm-1": 19, "speed_km_per_s": 3.0, "lifetime_ps": 47, "percent_of_heat": 2.2}, {"branch": 3, "at": "q = (0, 0, 1/3)", "equivalent_wavevectors": 2, "frequency_cm-1": 43, "speed_km_per_s": 5.7, "lifetime_ps": 29, "percent_of_heat": 2.2}], "heat_capacity_weighted_anharmonic_linewidth_percent_of_frequency": 3.3, "cubic_forces_at_classical_thermal_displacements_percent_of_harmonic": 21, "four_phonon_percent_of_heat_carrying_phonons_scattering": 6, "tunnelling_percent_of_conductivity": 8}, "ground_state": {"method": "r²SCAN", "program": "dft", "energy_above_hull_meV_per_atom": 13, "magnetic_order": "none"}, "notes_on_the_results": {"notes": ["The conductivity would be 6% higher without four-phonon scattering, and unchanged in the relaxation-time approximation.", "Our own correction for the longest sound waves, which phono3py's mesh samples poorly, gives 12% of the conductivity.", "Tunnelling isn't calculated again for the mean values without four-phonon scattering, with one isotope of each element and in grains, but is held at 0.47 W/(m K).", "By the fitted force constants, the lowest optical mode at Γ is 158 cm⁻¹, moving the atoms mostly along c, with 87% of its kinetic energy on Sn; and the lowest mode of the waves that double the cell, at q = (1/2, 0, 1/2), is 78 cm⁻¹, moving the atoms mostly perpendicular to c, with 51% of its kinetic energy on Sn, 30% on O and 19% on Ca.", "A separate calculation of its harmonic spectrum, by frozen waves, found no imaginary mode at its own wavevectors.", "The remaining notes are on the crystal's structure and ground state.", "The crystal lies 13 meV per atom above another structure of this formula, a measured one (COD 9015404) in space group Pnma."]}, "run_times": {"this_property": ["Drawing of randomly displaced supercells: 2 s on 4 vCPUs (AMD EPYC).", "r²SCAN single point, 144 runs: from 7 s (30 atoms, 2×2×2 k-mesh) to 27 s (40 atoms, 12 k-points) on 4 vCPUs (AMD EPYC), summing to 35 min.", "r²SCAN single point, 2 runs (50 atoms, 12 k-points): 7 to 12 s each on 16 vCPUs (AMD EPYC).", "r²SCAN DFPT permittivity and Born charges with their ground state (10 atoms, 4×4×4 k-mesh, further k-points of its own for the field's response): 8 s on 16 vCPUs (AMD EPYC).", "phono3py and FourPhonon, phonon Boltzmann transport with three-phonon scattering and randomly sampled four-phonon processes, after a fit of force constants to given forces (10 atoms, 1,089 three-phonon q-points): 5.5 min on 16 vCPUs (AMD EPYC).", "Together these used 3.9 vCPU-hours."]}}